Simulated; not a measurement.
{"formula": "NiRh4Zn5", "space_group": "P4/mmm", "property": "phonon-limited electrical resistivity", "method": {"name": "Harmonic phonons and their coupling to the electrons by linear response in r²SCAN, without spin–orbit coupling, and then the Boltzmann equation, whose result our own script scales to the converged plasma energy", "program": "dft", "known_error": "In our tests it gave 0.35 to 1.6 times the measured resistivities of 37 compounds, and typically 0.85 times."}, "notes": ["The mesh of phonons stands for a supercell 12 Å wide. The electrons' smearing of 0.4 eV, with which the phonons were calculated, can hide a weak charge-density wave. For the sums over the Fermi surface, the phonons and their coupling were interpolated onto a much denser mesh.", "The resistivity that is given without an axis is the inverse of the conductivity's mean over directions, the mean free path is a mean too, and the plasma energy a root mean square.", "In our tests on 20 superconductors, λ in r²SCAN was typically 1.5 times the value inferred from experiment."], "caution": "Some of these results are doubtful; see the notes after them.", "structure": {"cell": {"a": 2.969, "c": 14.71}, "sites": [["Ni", "1a", 0, 0, 0], ["Rh", "2g", 0, 0, 0.1925], ["Rh", "2g", 0, 0, 0.398], ["Zn", "1d", 0.5, 0.5, 0.5], ["Zn", "2h", 0.5, 0.5, 0.0924], ["Zn", "2h", 0.5, 0.5, 0.2955]], "relaxed_in": "r²SCAN", "starting_structure": "a calculated one from the Alexandria database"}, "values": {"resistivity_300K_microohm_cm": 5.8, "resistivity_by_axis_300K_microohm_cm": {"a": 5.0, "c": 8.5}, "resistivity_rise_300K_percent_per_K": 0.36, "resistivity_77K_microohm_cm": 0.99, "resistivity_of_8nm_wire_along_best_of_three_axes_300K_microohm_cm": 15, "current_weighted_mean_free_path_300K_nm": 18, "drude_lifetime_300K_fs": 24, "electronic_thermal_conductivity_by_wiedemann_franz_300K_W_per_m_K": 130, "plasma_energy_eV": 5.9, "plasma_energy_by_axis_eV": {"a": 6.4, "c": 4.8}, "root_mean_square_fermi_speed_1e6_m_per_s": 0.65, "states_of_both_spins_at_fermi_level_per_eV_per_atom": 0.41, "electron_phonon_coupling_lambda": 0.16, "transport_electron_phonon_coupling": 0.18, "phonon_energy_below_which_half_of_the_transport_coupling_lies_meV": 14, "phonon_energy_below_which_half_of_the_resistivity_at_77K_lies_meV": 13}, "ground_state": {"method": "r²SCAN", "program": "dft", "energy_above_hull_meV_per_atom": 4, "magnetic_order": "none"}, "notes_on_the_results": {"notes": ["In μΩ cm, the resistivity is 1207 times the transport coupling, λ_tr, over the square of the plasma energy in eV, times 0.97 for how fully 300 K excites the phonons, and times 0.96 for the rest: the current favours the states that scatter least, and the bands change within kT of the Fermi level. The rise with temperature and the value at 77 K are by Ziman's formula, which at 77 K lay 10 to 80% above the full Boltzmann equation in our tests.", "The wire is a square one along a, the best of three directions at right angles, whose walls scatter every electron diffusely. Wires in other directions may differ: in our two tests on cubic metals, they gave up to 7% more in NiAl, and about twice as much in ReO₃.", "The mean free path isn't scaled to the converged plasma energy, and its convergence with the mesh for the Fermi surface wasn't checked. With an eighth of the points on the mesh for the Fermi surface, the resistivity comes out within 1%, and the wire's differs by under 1%. The full mesh's density of states is within 3% of the converged one. The phonons' own mesh wasn't refined. At q = (0, 0, 0.5), q = (0.5, 0, 0.5) and q = (0.5, 0.5, 0.5) in the reciprocal axes of the cell that is given, where a distortion would double the primitive cell, the phonons are merely interpolated, so an instability there could be missed."]}, "run_times": {"this_property": ["r²SCAN single point, 2 runs (10 atoms): 9 s (64 k-points) and 27 s (676 k-points) on 4 vCPUs (Intel Xeon).", "r²SCAN relaxation (10 atoms, 324 k-points, 4 steps): 5 s on 16 vCPUs (AMD EPYC).", "r²SCAN DFPT electron–phonon coupling with its ground state, Boltzmann resistivity and Eliashberg equations (10 atoms, 432 k-points, 16-point q-mesh, 8,192-point fine k- and q-mesh): 19 min on 60 vCPUs (Intel Xeon).", "Together these used 19 vCPU-hours."]}}